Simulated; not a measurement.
{"formula": "LiCa2Zn2P3", "space_group": "P6_3/mmc", "property": "electric field gradients and quadrupole couplings", "method": {"name": "r²SCAN", "program": "dft", "known_error": "In our tests on 74 crystals, 83 quadrupole couplings of various elements lay typically 10% from the measured ones, and within 25% four times in five, though small ones can be far off."}, "notes": ["The gradients are for atoms at rest. Vzz is the tensor's principal value of largest size. A coupling is the size of eQVzz/h, for the isotope's tabulated quadrupole moment Q (Stone, IAEA, INDC(NDS)-0833, 2021). A site's number counts its element's sites in the structure's order.", "The remaining notes are on the crystal's structure and ground state.", "The gap in r²SCAN is typically 20 to 30% too narrow, by our tests."], "values": {"sites": {"Li": {"Vzz_1e21_V_per_m2": 0.37, "asymmetry": 0.0, "isotope": "7Li", "quadrupole_coupling_size_MHz": 0.362, "highest_NQR_line_MHz": 0.181}, "Ca": {"Vzz_1e21_V_per_m2": -0.41, "asymmetry": 0.0, "isotope": "43Ca", "quadrupole_coupling_size_MHz": 0.408, "highest_NQR_line_MHz": 0.087}, "Zn": {"Vzz_1e21_V_per_m2": 0.74, "asymmetry": 0.0, "Vzz_axis": "along c (towards a neighbouring P)", "isotope": "67Zn", "quadrupole_coupling_size_MHz": 2.17, "highest_NQR_line_MHz": 0.651}, "P1": {"Vzz_1e21_V_per_m2": 2.09, "asymmetry": 0.0}, "P2": {"Vzz_1e21_V_per_m2": -1.15, "asymmetry": 0.0}}}, "structure": {"cell": {"a": 4.089, "c": 21.061}, "sites": [["Li", "2c", "1/3", "2/3", 0.25], ["Ca", "4e", 0, 0, 0.1594], ["Zn", "4f", "1/3", "2/3", 0.5432], ["P", "2d", "1/3", "2/3", 0.75], ["P", "4f", "1/3", "2/3", 0.0758]], "relaxed_in": "r²SCAN", "starting_structure": "a calculated one, made by putting other elements into a structure from the Materials Project or the Crystallography Open Database and relaxing it with the learned potential PET-OMat"}, "ground_state": {"method": "r²SCAN", "program": "dft", "energy_above_hull_meV_per_atom": 21, "magnetic_order": "none"}, "run_times": {"this_property": ["r²SCAN single point with electric field gradients (16 atoms, 162 k-points): 15 s on 4 vCPUs (Intel Xeon)."]}}